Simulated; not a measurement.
{"material": "amorphous SiO₂/largely crystalline HfO₂ with an oxide layer of 75% Sn and 25% La", "family": "dipole layers between amorphous silica and largely crystalline hafnia", "design": {"dopant": "Sn", "codopant": "La", "share": 25}, "added_cations_1e14_per_cm2": {"La": 1.81, "Sn": 5.44}, "method": "Learned potentials made this structure. NEP89 quenched the two films, and PET-MAD relaxed them, and then, with every mass set to 25 u, melted the middle of the stack at 5000 K, held it at 3200 K for 4.5 ps, cooled it to 1400 K in 9 ps and then to 100 K, and relaxed it. r²SCAN at 500 eV (PAW, Γ point, dipole correction) then relaxed it for up to 12 steps, towards 0.12 eV/Å. Atoms tagged 0 stayed where the potentials put them, and those tagged 2 moved as one body. The undoped stacks' and crystalline oxides' values were calculated beforehand in the DFT code, with the same PAW files. A threshold shift is the vacuum step of a blank, which is the same stack with a layer of HfO₂, less this stack's.", "check_against_measurements": "This method missed its check: for six elements, differences between mean shifts were 0.32 V off, where 0.25 was allowed and predicting no change gives 0.44. That supports a large change's direction, and not its size. The other quantities are unchecked. No measured shift was compared for Sn.", "limits": "There is no silicon channel, gate metal or fixed charge, and the layer was put at the interface by hand. The potentials have no explicit long-range electrostatics. PET-MAD's energies favour large dipoles more than r²SCAN's do, so it probably exaggerates differences between layers. The slab's free faces can set its gap. The melt's height is fixed by an assumed volume for each oxide, which the added thickness mostly repeats.", "note": "This is one small glass. Its step scatters from glass to glass by 0.6 to 1.2 V, depending on the layer, so only the mean of many is a prediction. A state's shares are as the DFT code divides it among the atoms, and another division would give other shares.", "zero_of_the_shifts": "The blank only adds HfO₂ to HfO₂, which should shift nothing, yet its vacuum step lies 0.26 ± 0.05 V from that of the stack with no layer, for an unknown cause. So the zero of these shifts is unsure by about that much, and those from the blank were mostly more negative than the measured ones. This layer's mean shift is negative from the blank and positive from the stack with no layer, so the calculation doesn't show which way it moves a threshold.", "threshold_shift_of_all_cells_V": {"mean": -0.218, "standard_error": 0.074, "cells": 124, "mean_from_the_stack_with_no_layer": 0.048}, "r2SCAN": {"vacuum_step_hafnia_less_silica_eV": -1.812, "slab_gap_eV": 2.916, "highest_filled_state_shares": {"O": 0.95, "Si": 0.02, "Hf": 0.01, "La": 0.02, "Sn": 0.01}, "lowest_empty_state_shares": {"O": 0.59, "Si": 0.02, "Hf": 0.04, "La": 0.01, "Sn": 0.34}, "threshold_shift_V": 0.168, "largest_force_left_eV_per_angstrom": 0.08, "dopants": {"La": {"effective_coordination_number": 3.96, "oxygen_bond_angstrom": 2.338, "share_of_its_oxygens_on_Si": 0.33, "share_of_its_oxygens_on_Hf": 0.33}, "Sn": {"effective_coordination_number": 4.68, "oxygen_bond_angstrom": 2.023, "share_of_its_oxygens_on_Si": 0.28, "share_of_its_oxygens_on_Hf": 0.56}}, "Si_O_Si_bridges": 43, "oxygens_on_one_Si": 10, "O_O_bonds": 0}, "structure_from_the_learned_potentials": {"cell_angstrom": [10.5, 10.5, 29.0], "elements": "O Si Si O O Si Si O O Si O O Si O O O O O Si O O O O O O O O O Si O O Si O O O Si Si O O O Si O O O Si O O Si O O Si Si Si O Si O O O O Si O O Si Si Si O Si Si O O O O O O Hf O Hf Hf O O O O Hf Hf O Hf O O O O O O Hf Hf O O Hf Hf O O Hf O O Hf Hf O O O O Hf Hf O O Hf O O Hf O O O O O Hf O O Hf O Hf O Hf O O O O Hf O O O Hf O O O O Hf O O O La Sn O O Sn O La O Sn O O O O Sn Sn O O Sn O O", "tags": "01110100000101101000111101010101000000001111011110100011100101011101100111221122212122111222121122112212222111121121112212121211122222121122112111111111111111111111111", "positions_angstrom": [[0.079, 10.281, 7.465], [7.641, 4.284, 13.89], [8.473, 4.588, 10.98], [1.248, 3.543, 9.586], [1.404, 2.57, 7.261], [6.881, 3.253, 8.955], [5.028, 10.358, 6.829], [2.867, 2.865, 5.151], [10.083, 4.404, 7.485], [9.795, 4.608, 5.873], [2.537, 8.238, 8.233], [7.497, 1.984, 9.785], [1.362, 2.436, 5.64], [8.726, 8.789, 11.63], [3.808, 0.056, 10.582], [9.0, 10.304, 5.306], [1.123, 6.726, 10.17], [5.268, 10.115, 8.408], [1.043, 3.939, 8.061], [8.203, 4.44, 5.522], [8.598, 9.221, 9.088], [7.047, 7.293, 10.342], [1.182, 4.581, 11.897], [0.975, 9.265, 9.955], [4.459, 1.349, 6.526], [9.894, 1.013, 9.686], [0.972, 0.906, 5.249], [4.606, 8.061, 10.185], [0.024, 10.211, 5.827], [9.436, 5.839, 11.131], [4.045, 9.175, 6.296], [4.529, 4.456, 10.5], [6.815, 3.069, 7.305], [0.403, 8.743, 5.306], [2.076, 5.134, 7.666], [9.358, 0.05, 8.517], [3.682, 5.298, 7.888], [0.218, 3.483, 5.113], [10.279, 6.094, 5.423], [7.656, 1.917, 5.186], [5.603, 7.163, 11.152], [8.715, 0.924, 11.983], [7.481, 4.41, 12.279], [3.434, 3.546, 11.238], [0.621, 7.326, 6.046], [3.832, 5.444, 9.447], [0.457, 1.108, 14.985], [4.96, 9.647, 9.931], [6.463, 9.821, 10.627], [2.228, 7.192, 5.836], [9.249, 9.98, 12.546], [4.264, 2.882, 5.997], [7.805, 0.562, 6.051], [8.265, 0.832, 7.596], [8.864, 1.812, 10.638], [5.434, 3.429, 9.646], [7.725, 4.54, 9.527], [6.435, 10.212, 6.047], [4.238, 3.925, 7.254], [0.504, 6.054, 11.567], [4.31, 6.599, 7.134], [0.564, 6.804, 12.976], [3.308, 7.849, 6.844], [1.819, 3.322, 11.089], [1.144, 7.9, 9.011], [9.408, 3.251, 11.045], [7.058, 3.302, 5.734], [7.71, 8.77, 10.372], [5.681, 7.878, 12.582], [5.545, 3.432, 5.117], [0.199, 7.421, 7.631], [1.281, 4.018, 16.193], [9.766, 7.294, 20.218], [7.352, 3.263, 17.07], [4.286, 3.785, 22.362], [0.404, 3.787, 23.836], [5.794, 8.874, 19.779], [3.107, 7.377, 18.55], [5.701, 5.54, 21.879], [3.171, 5.534, 22.074], [2.846, 0.283, 23.884], [1.524, 1.803, 11.583], [6.949, 2.034, 23.462], [0.49, 5.609, 19.734], [8.423, 5.535, 22.074], [6.95, 9.033, 23.462], [1.798, 7.302, 20.056], [2.897, 0.346, 15.989], [8.522, 0.475, 16.585], [8.095, 7.283, 23.886], [5.654, 3.788, 23.834], [5.698, 2.037, 21.876], [2.688, 4.253, 17.749], [1.7, 9.032, 23.464], [7.56, 1.555, 19.344], [9.843, 3.724, 20.28], [1.7, 5.533, 23.464], [4.287, 7.285, 22.363], [7.369, 9.258, 18.666], [9.423, 5.401, 18.413], [1.7, 2.034, 23.462], [0.404, 0.287, 23.835], [4.986, 1.658, 17.9], [9.537, 3.784, 22.362], [9.536, 7.286, 22.362], [0.404, 7.289, 23.838], [0.449, 2.038, 21.878], [9.979, 2.095, 18.247], [9.952, 0.303, 20.227], [8.463, 7.358, 18.536], [5.713, 5.547, 19.61], [3.172, 9.034, 22.074], [8.33, 5.654, 14.479], [5.728, 2.689, 16.148], [8.095, 0.283, 23.884], [3.75, 3.265, 16.128], [8.778, 0.219, 18.446], [4.521, 3.788, 20.185], [2.845, 7.281, 23.886], [3.172, 2.036, 22.073], [5.737, 7.796, 15.404], [8.422, 9.035, 22.074], [3.36, 0.216, 18.292], [2.846, 3.784, 23.887], [1.254, 8.207, 15.439], [9.536, 0.285, 22.361], [4.737, 0.284, 20.123], [5.729, 2.179, 19.753], [6.781, 6.084, 17.823], [4.285, 0.285, 22.361], [5.654, 0.289, 23.835], [0.451, 5.539, 21.879], [8.422, 2.036, 22.072], [5.653, 7.288, 23.837], [0.745, 9.107, 19.778], [0.45, 9.038, 21.878], [1.995, 0.38, 19.863], [6.367, 1.274, 14.917], [6.951, 5.533, 23.464], [5.701, 9.038, 21.879], [4.44, 7.271, 20.176], [6.961, 3.978, 19.754], [8.096, 3.783, 23.886], [0.823, 2.097, 19.751], [8.51, 9.946, 13.989], [6.969, 7.161, 20.017], [6.258, 4.268, 14.79], [0.153, 6.317, 15.211], [8.549, 3.518, 18.648], [8.674, 3.06, 14.224], [1.76, 3.969, 19.557], [1.979, 10.362, 11.346], [4.534, 8.954, 18.198], [5.356, 9.434, 14.032], [5.254, 5.591, 11.403], [1.514, 9.884, 14.573], [2.937, 9.944, 13.164], [4.178, 5.584, 18.136], [9.891, 8.971, 18.327], [0.37, 9.94, 12.722], [8.47, 1.238, 14.86], [1.909, 2.146, 15.933], [2.21, 2.06, 17.985], [8.72, 7.296, 16.498], [7.019, 6.423, 15.858], [1.636, 6.016, 17.872], [2.071, 9.084, 18.163]]}, "structure_after_r2SCAN": {"cell_angstrom": [10.5, 10.5, 29.0], "elements": "O Si Si O O Si Si O O Si O O Si O O O O O Si O O O O O O O O O Si O O Si O O O Si Si O O O Si O O O Si O O Si O O Si Si Si O Si O O O O Si O O Si Si Si O Si Si O O O O O O Hf O Hf Hf O O O O Hf Hf O Hf O O O O O O Hf Hf O O Hf Hf O O Hf O O Hf Hf O O O O Hf Hf O O Hf O O Hf O O O O O Hf O O Hf O Hf O Hf O O O O Hf O O O Hf O O O O Hf O O O La Sn O O Sn O La O Sn O O O O Sn Sn O O Sn O O", "tags": "01110100000101101000111101010101000000001111011110100011100101011101100111221122212122111222121122112212222111121121112212121211122222121122112111111111111111111111111", "positions_angstrom": [[0.079, 10.281, 7.465], [7.564, 4.716, 13.642], [8.505, 4.746, 10.798], [1.252, 3.566, 9.583], [1.404, 2.57, 7.261], [6.871, 3.336, 8.924], [5.028, 10.358, 6.829], [2.867, 2.865, 5.151], [10.083, 4.404, 7.485], [9.795, 4.608, 5.873], [2.537, 8.238, 8.233], [7.48, 2.071, 9.762], [1.362, 2.436, 5.64], [8.665, 8.937, 11.624], [3.746, 0.141, 10.504], [9.0, 10.304, 5.306], [1.227, 6.755, 10.128], [5.268, 10.115, 8.408], [1.043, 3.939, 8.061], [8.203, 4.44, 5.522], [8.559, 9.241, 9.079], [6.997, 7.364, 10.336], [1.166, 4.655, 11.88], [0.922, 9.295, 9.905], [4.459, 1.349, 6.526], [9.85, 1.015, 9.721], [0.972, 0.906, 5.249], [4.552, 8.144, 10.268], [0.024, 10.211, 5.827], [9.499, 5.966, 10.958], [4.045, 9.175, 6.296], [4.516, 4.539, 10.53], [6.815, 3.069, 7.305], [0.403, 8.743, 5.306], [2.076, 5.134, 7.666], [9.358, 0.05, 8.517], [3.682, 5.298, 7.888], [0.218, 3.483, 5.113], [10.279, 6.094, 5.423], [7.656, 1.917, 5.186], [5.579, 7.244, 11.202], [8.665, 1.125, 12.016], [7.442, 4.69, 12.03], [3.43, 3.605, 11.259], [0.621, 7.326, 6.046], [3.823, 5.481, 9.441], [0.423, 1.511, 14.71], [4.916, 9.707, 9.926], [6.412, 9.904, 10.641], [2.228, 7.192, 5.836], [9.199, 10.12, 12.531], [4.264, 2.882, 5.997], [7.805, 0.562, 6.051], [8.265, 0.832, 7.596], [8.847, 1.929, 10.598], [5.469, 3.543, 9.692], [7.764, 4.636, 9.352], [6.435, 10.212, 6.047], [4.238, 3.925, 7.254], [0.541, 6.141, 11.501], [4.31, 6.599, 7.134], [0.568, 6.96, 12.861], [3.308, 7.849, 6.844], [1.813, 3.394, 11.087], [1.141, 7.918, 8.984], [9.396, 3.378, 10.948], [7.058, 3.302, 5.734], [7.657, 8.842, 10.367], [5.763, 7.955, 12.615], [5.545, 3.432, 5.117], [0.199, 7.421, 7.631], [1.161, 4.523, 15.853], [9.639, 7.876, 19.785], [7.093, 3.857, 16.764], [4.17, 4.38, 21.943], [0.288, 4.383, 23.418], [5.654, 9.458, 19.369], [2.972, 7.956, 18.1], [5.585, 6.135, 21.46], [3.056, 6.13, 21.655], [2.73, 0.879, 23.466], [1.5, 1.877, 11.563], [6.834, 2.629, 23.044], [0.365, 6.185, 19.31], [8.307, 6.131, 21.656], [6.834, 9.629, 23.044], [1.668, 7.868, 19.612], [2.855, 0.878, 15.695], [8.256, 1.206, 16.241], [7.979, 7.879, 23.468], [5.539, 4.383, 23.416], [5.583, 2.633, 21.458], [2.596, 4.794, 17.388], [1.585, 9.628, 23.045], [7.446, 2.14, 18.992], [9.713, 4.327, 19.866], [1.584, 6.129, 23.046], [4.171, 7.881, 21.945], [7.237, 9.853, 18.276], [9.316, 5.97, 17.958], [1.584, 2.63, 23.044], [0.289, 0.883, 23.417], [4.868, 2.201, 17.51], [9.422, 4.38, 21.944], [9.421, 7.882, 21.944], [0.288, 7.885, 23.42], [0.334, 2.634, 21.46], [9.848, 2.696, 17.843], [9.827, 0.894, 19.81], [8.308, 7.966, 18.129], [5.593, 6.13, 19.194], [3.057, 9.629, 21.656], [8.239, 6.099, 14.186], [5.588, 3.144, 15.754], [7.98, 0.879, 23.466], [3.63, 3.772, 15.731], [8.636, 0.818, 18.047], [4.39, 4.372, 19.744], [2.729, 7.877, 23.468], [3.056, 2.632, 21.655], [5.509, 8.244, 15.279], [8.306, 9.631, 21.656], [3.244, 0.793, 17.949], [2.73, 4.379, 23.469], [1.285, 8.579, 15.324], [9.42, 0.881, 21.942], [4.612, 0.874, 19.728], [5.622, 2.773, 19.347], [6.672, 6.613, 17.457], [4.17, 0.881, 21.943], [5.538, 0.884, 23.416], [0.336, 6.135, 21.461], [8.307, 2.631, 21.654], [5.538, 7.884, 23.419], [0.61, 9.684, 19.359], [0.335, 9.634, 21.46], [1.864, 0.959, 19.503], [6.191, 1.722, 14.46], [6.835, 6.129, 23.045], [5.585, 9.633, 21.461], [4.304, 7.856, 19.749], [6.853, 4.57, 19.409], [7.98, 4.379, 23.468], [0.693, 2.669, 19.344], [8.44, 10.174, 13.956], [6.835, 7.759, 19.611], [6.137, 4.778, 14.464], [0.064, 6.716, 15.098], [8.406, 4.107, 18.247], [8.568, 3.496, 14.046], [1.633, 4.542, 19.173], [1.904, 10.44, 11.252], [4.403, 9.537, 17.799], [5.24, 9.774, 13.761], [5.154, 5.698, 11.457], [1.482, 10.273, 14.489], [2.873, 10.117, 13.042], [4.053, 6.159, 17.723], [9.754, 9.574, 17.897], [0.311, 10.093, 12.654], [8.257, 1.617, 14.401], [1.817, 2.672, 15.559], [2.082, 2.611, 17.613], [8.523, 7.855, 16.106], [6.866, 6.888, 15.48], [1.51, 6.544, 17.463], [1.94, 9.683, 17.787]]}, "run_times": ["melt and quench of 2 cells with the learned potential PET-MAD, 64 runs (167 atoms): 2,199 to 6,487 s each on 4 vCPUs (AMD EPYC, Intel Xeon).", "r²SCAN relaxation, 127 runs (167 atoms): 126 to 1,233 s each on 16 vCPUs (AMD EPYC, Intel Xeon).", "HSE06 single point, 4 runs (167 atoms): 661 to 1,401 s each on 16 vCPUs (AMD EPYC, Intel Xeon)."]}